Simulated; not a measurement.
{"formula": "Li4Ca3Si2N6", "space_group": "C2/m", "property": "elastic stiffness", "method": {"name": "r²SCAN, from the stresses under strains of about 1% with the atoms relaxed, at 0 K", "program": "dft", "known_error": "In our tests of r²SCAN on semiconductors and insulators without moments, the bulk modulus was typically 6% from the measured one (167 crystals), and the shear modulus 4%, mostly too high (57)."}, "notes": ["The constants are the independent ones, in Voigt's notation, with x along a and y in the plane of a and b.", "The first three moduli are a polycrystal's, as Hill's means of Reuss's and Voigt's bounds, and they give the sound speeds and the Debye temperature. The hydrostatic bulk modulus is a single crystal's, in the limit of zero pressure. The minimum conductivity is Cahill's estimate of what vibrations alone would carry in the same solid fully disordered, at high temperature, and isn't the crystal's.", "An elastically stable crystal can still have unstable vibrations.", "The remaining notes are on the crystal's structure and ground state.", "The gap in r²SCAN is typically 20 to 30% too narrow, by our tests."], "structure": {"cell": {"a": 5.775, "b": 9.679, "c": 5.958, "beta": 90.55}, "sites": [["Li", "8j", 0.1394, 0.3244, 0.8744], ["Ca", "2a", 0, 0, 0], ["Ca", "4h", 0, 0.1855, 0.5], ["Si", "4i", 0.3818, 0, 0.6693], ["N", "4i", 0.3071, 0, 0.3676], ["N", "8j", 0.2146, 0.3506, 0.2093]], "relaxed_in": "r²SCAN", "starting_structure": "a calculated one from the Materials Project"}, "values": {"bulk_modulus_GPa": 107, "shear_modulus_GPa": 78.1, "young_modulus_GPa": 188, "poisson_ratio": 0.21, "elastically_stable": true, "elastic_constants_GPa": {"C11": 197, "C12": 74.8, "C13": 60.9, "C22": 189, "C23": 47.7, "C33": 215, "C44": 81.0, "C55": 89.3, "C66": 88.0, "C15": -1.7, "C25": -1.3, "C35": -25.9, "C46": 1.1}, "density_g_per_cm3": 2.87, "hydrostatic_bulk_modulus_GPa": 106, "bulk_modulus_bounds_GPa": [106, 108], "shear_modulus_bounds_GPa": [76.7, 79.5], "universal_anisotropy_index": 0.19, "bulk_over_shear_modulus": 1.37, "young_moduli_along_x_y_z_GPa": [159, 157, 186], "linear_compressibilities_along_x_y_z_per_TPa": [2.8, 3.38, 3.23], "longitudinal_sound_speed_km_per_s": 8.57, "transverse_sound_speed_km_per_s": 5.21, "mean_sound_speed_km_per_s": 5.76, "debye_temperature_K": 769, "minimum_lattice_thermal_conductivity_W_per_m_K": 2.1}, "ground_state": {"method": "r²SCAN", "program": "dft", "energy_above_hull_meV_per_atom": 0, "magnetic_order": "none"}, "run_times": {"this_property": ["r²SCAN relaxation in a fixed cell for the elastic constants, 6 runs (15 atoms, 5×5×5 k-mesh): from 10 s (2 steps) to 34 s (5 steps) on 4 vCPUs, summing to 1.9 min.", "r²SCAN relaxation in a fixed cell for the elastic constants, 2 runs (15 atoms, 5×5×5 k-mesh, 5 steps): 4 s each on one H100 GPU.", "r²SCAN relaxation in a fixed cell for the elastic constants (15 atoms, 5×5×5 k-mesh, 5 steps): 8 s on 16 vCPUs (AMD EPYC).", "Together these used 9.9 vCPU-minutes and 7 s of an H100."]}}